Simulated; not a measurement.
{"formula": "LaCrOSe2", "space_group": "C2/m", "property": "magnetic moments under pressure", "method": {"name": "r²SCAN, from cells of slightly less and more volume with the shape and atoms relaxed, at 0 K", "program": "dft", "known_error": "In our tests of r²SCAN on three strongly magnetic metals, the net moment's fall with pressure was within 12% of the measured one in two of them, but three times too small in YFe₂, and in 29 crystals whose d ln m/d ln V was 1 or more, another meta-GGA found no magnetic order in half, and typically differed by a factor of two in the rest."}, "notes": ["The remaining notes are on the crystal's structure and ground state.", "r²SCAN can give a metal moments that are too large, or that the real one lacks, and can choose the wrong order."], "caution": "The crystal's structure or ground state is in some doubt; see the notes after the results.", "values": {"log_moment_slope_with_log_volume": 0.43, "hydrostatic_bulk_modulus_GPa": 95.7}, "structure": {"cell": {"a": 11.832, "b": 3.889, "c": 8.331, "beta": 89.87}, "sites": [["La", "4i", 0.2279, 0, 0.3043], ["Cr", "2a", 0, 0, 0], ["Cr", "2d", 0, 0.5, 0.5], ["O", "4i", 0.3362, 0, 0.5567], ["Se", "4i", 0.0452, 0, 0.6975], ["Se", "4i", 0.3621, 0, 0.9717]], "relaxed_in": "r²SCAN", "starting_structure": "a calculated one from the Materials Project"}, "ground_state": {"method": "r²SCAN", "program": "dft", "energy_above_hull_meV_per_atom": 8, "magnetic_order": "antiferromagnetic", "kind_of_order_is_decided_in_this_method": false}, "notes_on_the_results": {"notes": ["With 2% less and more volume (steps of 0.02 in ln V), and the shape and atoms relaxed, in the same magnetic order, the pressure changes by +2.01 and −1.82 GPa, which is a bulk modulus of 95.7 GPa. Each 1% of volume changes a by 0.36%, b by 0.31% and c by 0.34%, and the angles too.", "The integral of the spin density's size, which is 0.71 μB per atom, changes by −0.82% when squeezed and by +0.89% when stretched, so d ln m/d ln V is 0.43.", "The remaining notes are on the crystal's structure and ground state.", "The crystal lies 8 meV per atom above another structure of this formula, one from the Materials Project in space group Pnma.", "The magnetic order is undecided, since the lowest states are too close to rank with confidence.", "The ground state's bands, in r²SCAN, touch or overlap only slightly, and that functional can close a real gap."]}, "run_times": {"this_property": ["r²SCAN relaxation in a fixed cell, 9 runs (20 atoms, 216 k-points, spin-polarised): from 56 s (2 steps) to 3.2 min (5 steps) on 16 vCPUs (Intel Xeon), summing to 16 min."]}}